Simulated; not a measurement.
{"formula": "LiUGeO5", "space_group": "C2/c", "property": "magnetic ground state among collinear orders", "method": {"name": "r²SCAN+U (U = 1 eV on uranium)", "program": "dft", "known_error": "On oxides and halides of Ce and uranium we have tested it on only two measured magnets, which are too few to give its error."}, "notes": ["The moments are spins alone, and a site's is that within a sphere whose radius is about 0.4 of its atom's shortest bond.", "The values with spin–orbit coupling rest on a further run, with no atom moved and the spins started along c. All the others leave it out. A small change in an actinide's spin doesn't show that the coupling matters little.", "The moments on uranium are the spins alone, without the orbital moment, which opposes the spin and is usually as large or larger. The real moments on uranium, and their order, may be quite different, or they may vanish.", "In our tests on UO₂, CeO₂ and CeF₃, the gap in r²SCAN+U was about 1 to 3 eV too narrow (against the measured gaps in Chen and Kaltsoyannis, J. Phys. Chem. C 126, 11426, 2022; Lukens et al., Chemical Science, 2023; and Itoh et al., Journal of Luminescence, 2009).", "With spin–orbit coupling a gap in r²SCAN+U is usually too narrow, so it needn't be nearer the real one than the gap without."], "caution": "Some of these results are doubtful; see the notes after them.", "structure": {"cell": {"a": 6.239, "b": 9.812, "c": 7.852, "beta": 113.12}, "sites": [["Li", "4e", 0, 0.2845, 0.25], ["U", "4a", 0, 0, 0], ["Ge", "4e", 0, 0.7074, 0.25], ["O", "4e", 0, 0.0851, 0.25], ["O", "8f", 0.16, 0.1869, 0.66], ["O", "8f", 0.1762, 0.3998, 0.9285]], "relaxed_in": "r²SCAN+U (U = 1 eV on uranium)", "starting_structure": "a calculated one from the Alexandria database"}, "values": {"magnetic_order": "antiferromagnetic", "kind_of_order_is_decided_in_this_method": true, "net_moment_μB_per_formula_unit": 0.0, "site_moments_μB": {"U": [0.9, -0.9]}, "with_spin_orbit": {"sizes_of_spin_moments_μB": {"U": 0.83}}, "without_it_on_the_same_k_points": {"sizes_of_spin_moments_μB": {"U": 0.9}}, "list_of_orders": [{"order": "spins opposed in all of the U–U pairs at 3.93 Å and all at 5.81 Å", "energy_meV_per_magnetic_atom": -2.4}, {"order": "spins opposed in all of the U–U pairs at 3.93 Å and half at 5.81 Å", "energy_meV_per_magnetic_atom": -2.3}, {"order": "the ground state's order (spins opposed in all of the U–U pairs at 3.93 Å and none at 5.81 Å)", "energy_meV_per_magnetic_atom": -2.3}, {"order": "spins opposed in half of the U–U pairs at 3.93 Å and all at 5.81 Å", "energy_meV_per_magnetic_atom": -1.2}, {"order": "parallel spins", "energy_meV_per_magnetic_atom": 0}]}, "ground_state": {"method": "r²SCAN+U", "program": "dft", "energy_above_hull_meV_per_atom": 43}, "notes_on_the_results": {"notes": ["By their coarse meshes of k-points, the list's energies can be several meV off.", "Spins are opposed in all of the U–U pairs at 3.93 Å. The spins form alternating (001) layers, 3.6 Å apart.", "This is the lowest state found from nine collinear starts. The list's distances and energies, per U, are from rougher runs with fewer k-points, on the structure relaxed from parallel spins. With the full k-points, and relaxed only where that promised a gain, this state lies 2.3 meV per U below parallel spins. Relaxing this order promised next to no gain, so its structure is the one to which the parallel start relaxed. The order that is lowest in the list has no final run to set against this one, so the pattern of the opposed spins is in doubt. The list leaves out further states, from −1.1 up.", "The electrons with a U may settle in several states, and this is the lowest that a search found in this cell."]}}